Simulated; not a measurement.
{"formula": "Tl4OTe", "space_group": "P2_1/m", "property": "Bader charges", "method": {"name": "r²SCAN+rVV10, with Bader's analysis of the density", "program": "our DFT code", "known_error": "In our tests on over 100 crystals, our DFT code's and VASP's mean charges of an element differed by 0.01 e in the median, and by about 0.3 e at most, in perchlorates, where our DFT code's match a calculation with all the electrons."}, "notes": ["A Bader charge is not an oxidation state: in a salt it's usually smaller, and in an alloy it also counts how the atoms share the space.", "Our own script averages the atoms' charges, and gives any maximum of the density on a bond between two like atoms of a non-metal or metalloid to those atoms.", "Electrons between the atoms, as in an electride, count as an atom's unless the density has a maximum there.", "The values leave out spin–orbit coupling."], "caution": "The crystal's structure or ground state is in some doubt; see the notes after the results.", "values": {"mean_charges_e": {"Tl": 0.48, "O": -1.17, "Te": -0.75}, "mean_basin_volumes_Å3": {"Tl": 31.4, "O": 14.9, "Te": 40.6}}, "structure": {"cell": {"a": 6.835, "b": 7.1, "c": 7.544, "beta": 98.4}, "sites": [["Tl", "2e", 0.1135, 0.25, 0.1709], ["Tl", "2e", 0.5693, 0.25, 0.9496], ["Tl", "4f", 0.2924, 0.0021, 0.6056], ["O", "2e", 0.7827, 0.25, 0.2126], ["Te", "2e", 0.9306, 0.25, 0.7358]], "relaxed_in": "r²SCAN+rVV10", "starting_structure": "a calculated one from the Alexandria database"}, "ground_state": {"method": "r²SCAN+rVV10", "program": "our DFT code", "energy_above_hull_meV_per_atom": 69, "magnetic_order": "none"}, "notes_on_the_results": {"notes": ["The remaining notes are on the crystal's structure and ground state.", "The ground state's bands, in r²SCAN+rVV10, touch or overlap only slightly, and that functional can close a real gap."]}, "run_times": {"this_property": ["Our DFT code, r²SCAN+rVV10 single point with Bader charges (12 atoms, 280 k-points): 11 s on 16 vCPUs (AMD EPYC)."]}}